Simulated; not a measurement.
{"formula": "RhF3", "space_group": "Pnma", "property": "spin–orbit splittings at the band edges", "method": {"name": "r²SCAN with spin–orbit coupling", "program": "dft", "known_error": "In our tests on 11 semiconductors with no atom heavier than tellurium, r²SCAN's split-off energies were typically 5% under the measured ones (in Carrier and Wei, arXiv:cond-mat/0403409), while its gaps are usually too narrow, and its spin splittings have had only one test against measurement (Sakano et al., arXiv:1205.3005)."}, "notes": ["The bands, and so the gap, were made self-consistent with spin–orbit coupling, with no atom moved.", "The crystal has an inversion, which with time reversal keeps every level twofold, so no band's spins are split.", "Coordinates of k are in the reciprocal axes of the conventional cell.", "The remaining notes are on the crystal's structure and ground state.", "In our tests on compounds of Rh, Ir, Pd, Pt or Au with oxygen or a halogen, the gap in r²SCAN was typically 30 to 50% narrower than HSE06's, which may itself be too wide."], "values": {"r²SCAN_gap_without_the_coupling_eV": 1.23, "r²SCAN_gap_with_the_coupling_eV": 1.22, "valence_top_at": "Γ", "conduction_bottom_at": "zone-boundary point k = (0.5, 0, 0.5)", "valence_spin_splitting_meV": 0, "valence_spin_splitting_coefficient_α_eV_Å": 0, "conduction_spin_splitting_meV": 0, "conduction_spin_splitting_coefficient_α_eV_Å": 0}, "structure": {"cell": {"a": 5.337, "b": 7.332, "c": 4.942}, "sites": [["Rh", "4a", 0, 0, 0], ["F", "4c", 0.0468, 0.25, 0.1474], ["F", "8d", 0.1768, 0.0715, 0.6645]], "relaxed_in": "r²SCAN", "starting_structure": "a calculated one from the Alexandria database"}, "ground_state": {"method": "r²SCAN", "program": "dft", "energy_above_hull_meV_per_atom": 16, "magnetic_order": "none"}, "notes_on_the_results": {"notes": ["Without the coupling, neither edge is a threefold level that lies clear of the other bands, so no split-off energy is given.", "The remaining notes are on the crystal's structure and ground state.", "The crystal lies 16 meV per atom above another structure of this formula, a measured one (COD 2310599) in space group R-3c."]}, "run_times": {"this_property": ["r²SCAN+SOC single point with band energies (16 atoms, 72 k-points, with a search for the band edges over many further k-points): 13 s on 16 vCPUs (AMD EPYC)."]}}